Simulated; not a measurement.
{"formula": "AuSbF6", "space_group": "Fm-3m", "property": "dielectric response", "method": {"name": "r²SCAN perturbation theory, at 0 K", "program": "dft"}, "notes": ["In our tests on crystals that have gaps under 1.5 eV and no Pb or Bi, the electronic permittivity was up to 40% off.", "The indices and the reflectance, at normal incidence, hold well below the gap and above the vibrations, and the polarisability is by Clausius and Mossotti's relation.", "Tensors have x along a and y in the plane of a and b, and a Born tensor is that of the atom at its site's listed position, with a row for each direction of the field.", "The listed frequencies are harmonic, at Γ and transverse, with each degenerate set given once, and a negative one is imaginary. Stability away from Γ wasn't calculated.", "The values leave out spin–orbit coupling.", "The remaining notes are on the crystal's structure and ground state.", "With spin–orbit coupling a gap in r²SCAN is usually too narrow, so it needn't be nearer the real one than the gap without."], "caution": "Some of these results are doubtful; see the notes after them.", "structure": {"cell": {"a": 8.735}, "sites": [["Au", "4a", 0, 0, 0], ["Sb", "4b", 0.5, 0.5, 0.5], ["F", "24e", 0.2821, 0, 0]], "relaxed_in": "r²SCAN", "starting_structure": "a calculated one from the Alexandria database"}, "values": {"static_permittivity": null, "electronic_permittivity": 2.47, "ionic_permittivity": null, "refractive_index": 1.57, "principal_refractive_indices": [1.571, 1.571, 1.571], "birefringence": 0.0, "reflectance_below_the_gap": 0.049, "electronic_polarisability_Å3_per_formula_unit": 13.1, "static_permittivity_tensor": null, "electronic_permittivity_tensor": [[2.47, 0, 0], [0, 2.47, 0], [0, 0, 2.47]], "born_charges_e": [{"site": "Au", "mean": 1.38}, {"site": "Sb", "mean": 4.19}, {"site": "F", "mean": -0.93, "tensor": [[-1.53, 0, 0], [0, -0.63, 0], [0, 0, -0.63]]}], "infrared_active_frequencies_cm-1": [82, 254, 609], "permittivity_that_each_adds": null, "other_optical_frequencies_cm-1": [-36, 151, 248, 505, 576], "highest_polar_longitudinal_frequency_cm-1": 645}, "ground_state": {"method": "r²SCAN", "program": "dft", "energy_above_hull_meV_per_atom": 83, "magnetic_order": "none"}, "notes_on_the_results": {"notes": ["The least direct gap is only 0.80 eV in r²SCAN, whose gaps are usually too narrow, so the electronic permittivity and the figures that grow with it may be too large. In our tests r²SCAN's ε∞ was 7% above measurement in GaAs, but 29% in Cu₂O, whose band edge has d states.", "The static permittivity is too unsure to count as a result. A vibration at Γ is imaginary, at 36i cm⁻¹, so in r²SCAN the crystal would distort, unless zero-point motion or heat holds it. The ions' response holds only at a minimum. Moving the atoms along the vibration at 36i cm⁻¹ would lower the space group to I4/m, R-3 or C2/m, or further, depending on how its components are combined. As calculated, the static permittivity would be 4.59.", "The lowest optical vibration's kinetic energy is 100% F, and the highest one's 79% F and 21% Sb.", "The structure's symmetry forbids piezoelectricity.", "The remaining notes are on the crystal's structure and ground state.", "In our tests on compounds of Rh, Ir, Pd, Pt or Au with oxygen or a halogen, so narrow a gap in r²SCAN was typically 45 to 65% narrower than HSE06's, which may itself be too wide."], "on_the_method": {"known_error": "In our tests against measurements, in r²SCAN, electronic permittivities under 5, in transition metals' compounds, were typically 10% off (4 crystals)."}}, "run_times": {"this_property": ["r²SCAN DFPT Γ-point phonons, permittivity and Born charges with their ground state (8 atoms, 6×6×6 k-mesh, further k-points of its own for the field's response): 27 s on 16 vCPUs (AMD EPYC)."]}}